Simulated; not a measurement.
{"formula": "V2O5", "space_group": "Cmcm", "property": "point defect", "of": {"defect": "O vacancy", "site_is_one_of": [["O", "4c", 0, 0.2706, 0.25], ["O", "8f", 0, 0.0433, 0.1197], ["O", "8f", 0, 0.2506, 0.5682]]}, "method": {"name": "DD-RSH-CAM supercell at one k-point, with the atoms held where r²SCAN+rVV10 left them after a search in PBEsol, and corrected for its size", "program": "VASP 6.6.1, with our DFT code for the band gap and the permittivities, and pydefect 0.10.1 for the correction", "known_error": "Seven anion vacancies' levels were 0.2 eV from measured ones on average."}, "notes": ["Charges from +2 to 0 were calculated, in a supercell of 70 atoms whose images lie 9.7 Å apart. There, at one mean-value k-point, away from Γ, VASP relaxed eight defect structures with PBEsol, and then, with r²SCAN+rVV10, the best at each charge that the defect held. A relaxation stops, often at its first step in the second functional, once it is predicted to gain under 4 meV more in the first or 8 meV in the second, and that gain is counted. One that runs out of steps may have up to 50 meV left. The size correction (after Kumagai and Oba) uses a static permittivity of 3.4 to 17.3 by axis.", "VASP then ran DD-RSH-CAM on three of the defect's structures and on the perfect cell, with the atoms held. Those are the states that were stable in r²SCAN or might become so, and the hybrid hasn't tested any other charge. The valence-band top is the perfect cell's highest level, moved by r²SCAN's step from its k-point to the true top, and the gap of 5.4 eV is DD-RSH-CAM's by our DFT code. DD-RSH-CAM's share of exact exchange falls from 100% at short range to 23% at long range, which is the inverse of the crystal's electronic permittivity, and is half way between at 0.4 Å. Where a band edge is made of d levels whose shell isn't full, DD-RSH-CAM's gap can be far too wide: by 1 to 3 eV in the monoxides from MnO to NiO (Liu et al., 2020, J. Phys.: Condens. Matter 32, 015502). In our tests it is 0.7 eV too wide in TiO₂, whose shell is empty, and in LiCoO₂, whose cobalt has no moment, it is 6.5 eV where HSE06 gives 4.2.", "The remaining notes are on the crystal's structure and ground state.", "In our tests on thirteen oxides of pentavalent V, the gap in r²SCAN was from 13% narrower than the measured one to 30% wider, and more often wider."], "caution": "Some of these results are doubtful; see the notes after them.", "values": {"host_band_gap_eV": 5.37, "stable_charges": [2, 1, 0], "further_charges_may_be_stable": true, "transition_levels": [{"charges": "+2/+1", "above_valence_band_eV": 3.09, "below_conduction_band_eV": 2.28}, {"charges": "+1/0", "above_valence_band_eV": 5.06, "below_conduction_band_eV": 0.3}]}, "structure": {"cell": {"a": 3.529, "b": 9.737, "c": 11.371}, "sites": [["V", "8f", 0, 0.2031, 0.1047], ["O", "4c", 0, 0.2706, 0.25], ["O", "8f", 0, 0.0433, 0.1197], ["O", "8f", 0, 0.2506, 0.5682]], "relaxed_in": "r²SCAN+rVV10", "starting_structure": "a calculated one from the Alexandria database"}, "ground_state": {"method": "r²SCAN+rVV10", "program": "our DFT code", "energy_above_hull_meV_per_atom": 58, "magnetic_order": "none"}, "notes_on_the_results": {"notes": ["From another starting structure this defect rearranged the whole cell, so a lower form exists, its energies are upper limits, and its levels may be wrong.", "As the Fermi level rises through the gap, the defect's charge goes from +2 to +1, then 0. (+2/+1) lies 3.09 eV above the valence-band top and 2.28 eV below the conduction-band bottom. (+1/0) lies 5.06 eV above the valence-band top and 0.30 eV below the conduction-band bottom. No negative state was found to be stable in the gap.", "Counting from the valence-band top, the study from r²SCAN+rVV10's energies, in HSE06's gap of 3.7 eV, has (+2/+1) at 2.77 eV; (+1/0) unsettled at 3.19 eV. That puts (+2/+1) 0.93 eV below HSE06's conduction-band bottom. That study's energy at a charge of +1 isn't plain r²SCAN's, whose self-interaction tends to spread a carrier. The trapped electron's energy is taken from its orbital, as calculated in the same structure without that carrier.", "At a charge of +2, its 3 nearest V (at first 1.87 to 2.02 Å away) move about 0.15 Å outwards. At a charge of +1, with one unpaired electron and 62% of the atoms' spin on one V, its 3 nearest V (at first 1.87 to 2.02 Å away) move about 0.2 Å outwards. At a charge of 0, its 3 nearest V (at first 1.87 to 2.02 Å away) move by under 0.05 Å on average.", "At a charge of +1, DD-RSH-CAM leaves a force of 2.7 eV/Å, net of any in the perfect cell, on an atom, so that state might gain up to some tenths of an eV by relaxing. With self-interaction taken out, the study in r²SCAN traps an electron 0.93 eV from the conduction-band bottom, at a charge of +1. Methods can differ by half an eV or more on such a carrier, even on one structure.", "It didn't settle on every site, so a lower one may have been missed. No run was made at a negative charge, since the search stops where PBEsol shows no level of the defect's own for more electrons, so such a state isn't ruled out.", "The remaining notes are on the crystal's structure and ground state.", "The crystal lies 58 meV per atom above another structure of this formula, one from our own calculations in space group P4/n.", "Another structure of this formula, a measured one (COD 2020756) in space group Pmmn, lies 44 meV per atom below the crystal."]}, "run_times": {"this_property": ["Our DFT code, r²SCAN DFPT permittivity and Born charges with their ground state (14 atoms, 80 k-points, further k-points of its own for the field's response): 14 s on 16 vCPUs (AMD EPYC).", "Our DFT code, RPA@r²SCAN dielectric matrix at one q-point with its ground state (14 atoms, 5 k-points, 815 empty bands, 150 eV screening cutoff): 21 s on 16 vCPUs (Intel Xeon).", "Our DFT code, DD-RSH-CAM single point (14 atoms, 54 k-points): 59 s on 16 vCPUs (Intel Xeon).", "Our DFT code, DD-RSH-CAM's screened stand-in single point with band energies (14 atoms, 54 k-points, bands at 5 k-points): 61 s on 16 vCPUs (AMD EPYC).", "Our DFT code, r²SCAN single point, 2 runs (14 atoms): 4 s (48 k-points) and 14 s (192 k-points) on 4 vCPUs (AMD EPYC).", "Our DFT code, r²SCAN single point with band energies, 4 runs (14 atoms, 48 k-points): from 6 s (bands at 10 k-points) to 15 s (bands at 77 k-points) on 4 vCPUs (AMD EPYC), summing to 40 s.", "Our DFT code, HSE06 single point with band energies (14 atoms, 54 k-points, bands at 5 k-points): 76 s on 16 vCPUs (AMD EPYC).", "Our DFT code, r²SCAN single point with band energies (14 atoms, 96 k-points, bands at 4 k-points): 9 s on 4 vCPUs (AMD EPYC).", "Our DFT code, r²SCAN DFPT Γ-point phonons, permittivity and Born charges with their ground state (14 atoms, 80 k-points, further k-points of its own for the field's response): 30 s on 16 vCPUs (Intel Xeon).", "pydefect, finite-size charge corrections, 15 runs: 2 to 14 s each on 4 vCPUs, summing to 66 s.", "Its runs, timed or not, include those on the perfect crystal, and the semilocal search for the defect's structures."]}}